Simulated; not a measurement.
{"formula": "Ba5AgGa2", "space_group": "I4/mcm", "property": "optical response and colour of a metal", "method": {"name": "r²SCAN", "program": "dft", "known_error": "In our tests on 21 metals, its reflectance near 633 nm missed the measured one by 4 percentage points in the median, but by 19 to 28 in copper, TiN and AuAl₂, and in an earlier test by 38 in VN."}, "notes": ["The spectrum is that of independent particles, without local fields or spin–orbit coupling. The free electrons' damping isn't calculated, but taken as 0.1 eV. The transitions between bands are smeared by 0.1 eV, and their lifetimes, which would smooth peaks and dips, are left out.", "A reflectance is a flat surface's at normal incidence, and the colour is that of its mirror reflection in daylight. They and ε are means over polarisations. The film is free-standing and has that mean ε, and the sunlight is AM1.5G. The sphere is far smaller than the wavelength, and a value for a range is a mean over photon energy.", "The lowest plasmon is taken as the first energy at which ε₁ rises through zero with an ε₂ under 2, or under 5 if that zero is sharp. The strongest peak of energy loss can lie far higher. Over 8 eV ε₁ often grazes zero, so the plasmon can be many eV wide, and another zero could have counted. Its energy hasn't been tested against measurement."], "structure": {"cell": {"a": 8.552, "c": 17.899}, "sites": [["Ba", "4c", 0, 0, 0], ["Ba", "16l", 0.176, 0.676, 0.1419], ["Ag", "4a", 0, 0, 0.25], ["Ga", "8h", 0.3962, 0.8962, 0]], "relaxed_in": "r²SCAN", "starting_structure": "a calculated one from the Alexandria database"}, "values": {"unscreened_plasma_energy_of_free_electrons_eV": 1.64, "least_unscreened_plasma_energy_over_polarisations_eV": 1.52, "polarisation_of_plasmon_and_onset": "across c", "lowest_plasmon_eV": 8.5, "interband_onset_eV": null, "reflectance_percent": {"450 nm": 40, "550 nm": 54, "633 nm": 62, "650 nm": 63}, "permittivity_at_633_nm": {"ε1": -7.8, "ε2": 9.9}, "interband_ε2": {"0.5 eV": 53, "0.75 eV": 33, "1 eV": 19, "1.25 eV": 22, "1.5 eV": 19, "2 eV": 9.0, "3 eV": 5.3, "5 eV": 3.8}, "plasmonic_quality_−ε1/ε2_at_633_nm": 0.78, "colour_CIELAB": {"L*": 78, "a*": 5, "b*": 14, "C*": 15}, "sunlight_absorbed_by_an_opaque_piece_percent": 45, "daylight_through_a_10_nm_film_percent": 49, "width_of_hyperbolic_range_eV": 0.0, "absorption_of_a_small_sphere_in_water_um2_per_um3": {"400 to 700 nm": 36, "700 to 1350 nm": 7.4}, "mean_interband_ε2_from_800_to_2500_nm": 27}, "ground_state": {"method": "r²SCAN", "program": "dft", "energy_above_hull_meV_per_atom": 27, "magnetic_order": "none"}, "notes_on_the_results": {"notes": ["The free electrons' plasma energy is 1.64 eV (1.7 across c and 1.5 along c). The plasmon is given for light polarised across c, where the crystal conducts best. That polarisation's ε₁ first rises through zero at 1.02 eV, but with an ε₂ of 19 that is too damped to count as a plasmon. The lowest zero that is sharp, or has little loss, is the plasmon at 8.50 eV.", "Up to 8 eV, the mean ε₂ of the transitions between bands has a local peak of 5.7 at 4.0 eV. For light polarised across c, the ε₂ of the transitions between bands is already over 1 at 0.3 eV, the lowest energy that is looked at, so no onset is given. A clear window, in which it stays under 1 just above the plasmon, is looked for only where the plasmon lies under 5 eV.", "At 633 nm, by axis, ε is −9.2 + 11i across c and −4.9 + 7.7i along c. Depending on the polarisation, it reflects 65% across c and 55% along c, a contrast of 10 points.", "Between 0.5 and 5 eV, a small sphere of it in water absorbs with its most prominent peak at 3.48 eV, where its cross-section for each volume is 61 μm² per μm³ and ε is −1.3 + 4.1i for the polarisation that absorbs most. By 5 eV that cross-section has risen further, to 113. The sphere's plasmon needs ε₁ near −3.5 and a small ε₂.", "From 2.56 eV to 3.64 eV, ε₁ is negative for one polarisation and positive for another, and that is the widest of several such stretches. But to count as hyperbolic it has to be larger in size than ε₂ in both, and no such range is 0.05 eV wide. Within that stretch it comes nearest at 3.56 eV, where ε is −0.71 + 3.7i across c and 1.1 + 5.5i along c."]}, "run_times": {"this_property": ["r²SCAN single point with independent-particle optics (16 atoms, 5×5×5 k-mesh, 316 bands, k·p interpolation between the k-points): 4.7 min on 4 vCPUs (AMD EPYC)."]}}